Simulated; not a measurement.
{"step": "SiH3I* → SiH2I* + H*", "face": "NiSi(111)", "about": "Part of a network of reactions for the thermal atomic layer deposition of NiSi on itself. The slab was cut from the crystal at rev-vdW-DF2's lattice (a = 5.156, b = 3.364, c = 5.600 Å), and is 8.2 Å thick, with its lowest 57% of atoms held and Ni and Si outermost. In rev-vdW-DF2 it had the lowest surface energy, by only 1 to 3%, of 39 endings of 9 low-index faces that aren't polar, each in its smallest cell, at chemical potentials midway between those of the film's equilibria with its two neighbouring solids. In rev-vdW-DF2's tests of this slab with Cl, CO and an adatom, a finer k-mesh than the energies' moved an energy of adsorption by up to 0.01 eV (0.8%), a wider cell (where the site was the same) by 0.009 eV (0.7%), and more held layers by 0.03 eV (2.3%), where the percentages are of those energies' mean size.", "method": "Plane-wave PAW DFT in our DFT code. rev-vdW-DF2 made the structures and vibrations, from starts that learned potentials proposed, and r²SCAN+rVV10, optB88-vdW and RPBE are single points on those structures. optB88-vdW is close kin to rev-vdW-DF2, so their agreement shows little, and RPBE has no dispersion, so it binds large fragments too weakly. A star marks what is adsorbed. Each fragment is alone in its cell on a clean face, where a film that grows is crowded and rough. Energies are electronic, with no zero-point energy unless they say so. The slab is Ni42Si48, with its lowest 51 atoms held, in a cell of 1.16 nm² by 25 Å, with a dipole correction. Its k-mesh is 2×2 shifted for structures and 3×3 shifted for energies, which are extrapolated from a Gaussian smearing of 0.2 eV. Each energy had a search for lower electronic states. rev-vdW-DF2's also tested for a magnet, and the other methods have spin only where it found one. Wavenumbers are with the slab held still, so by the reduced mass the stretch of a bond to one of its atoms is too low, by up to about half where that atom is much the lighter. Reactants and products are each at their lowest found, and apart, from runs that aren't among those timed here. For a metal complex that any cycle doses, a whole silane, H2, O2, O3 and N2O, that is only among the forms in which it lands from the gas. Free molecules and solids were relaxed in rev-vdW-DF2 too, in cells and meshes of their own, and each method has one cutoff for them and the slab. Atoms count as bonded within 1.22 times the sum of their covalent radii plus 0.1 Å, and hollows of different stacking aren't told apart.", "search": "The learned potential PET-MAD began 18 scans and 40 guesses with the bonds half made, and refined the lowest, which it also tried at 24 other places. Another learned potential climbed from 32 copies of the lowest tops. DFT tried 4 of the lowest paths, and a lower one may exist. Moves between sites and conformers are taken to be faster than the step. One calculator jumped between all these structures, which is the likely cause of any warning on its trajectory's energy.", "known_errors": ["Against 15 barriers of small molecules on Ru, Rh, Ir and NiAl, derived from measurements (three are those of functionals that match molecular beams, one of them RPBE), the mean absolute error was 0.41 eV (46% of the mean size) in rev-vdW-DF2, 0.50 (55%) in r²SCAN+rVV10, 0.35 (39%) in optB88-vdW and 0.16 (18%) in RPBE. On average rev-vdW-DF2 put the 7 from the gas 0.56 eV (77%) too low, the 5 splittings on the surface 0.29 eV (31%) too low and the 3 recombinations 0.28 eV (22%) too high. In rev-vdW-DF2, 29 differences between them of over 0.2 eV (0.87 on average) were 58% off, and 86% had the right sign. So rev-vdW-DF2 missed our pass mark (0.2 eV and 25%, with differences under 50% off and 85% right in sign). RPBE met it. Trends between faces are barely tested. No measured case had a halogen, a precursor or a large ligand, or was on Mo or a silicide.", "A random 162 steps were searched again on PET-MAD alone, about three times as hard and from another seed. In rev-vdW-DF2 its top was over 0.1 eV lower (about 14% of a typical barrier) in 24, and that much higher in 11. Only 10 of the lower ones were converged saddles that lead to the products, and those were at most 0.5 eV lower.", "As a test of the program alone, VASP made r²SCAN+rVV10 single points on the same structures for 1099 steps of smaller fragments without spin. Its barriers differed from our DFT code's by a mean 0.004 eV (0.6% of their mean size), and by at most 0.03."], "outcome": "The top is a saddle that was converged on DFT's forces, with a negative curvature along its mode. DFT relaxations from its two sides gave the structures before and after it. Those could stop at 0.05 eV/Å, so either may be a shelf and no true minimum. It's the highest point of a path of several stages, not all of which DFT followed.", "top_above_the_reactants_eV": {"rev-vdW-DF2": 0.2, "r²SCAN+rVV10": 0.1, "optB88-vdW": 0.37, "RPBE": 0.31, "range": "0.27 eV, 110% of their mean size (0.27 eV without RPBE)"}, "top_above_the_free_molecule_eV": {"rev-vdW-DF2": -0.34, "r²SCAN+rVV10": -0.49, "optB88-vdW": -0.21, "RPBE": 0.44, "range": "0.93 eV, 251% of their mean size (0.28 eV without RPBE)", "signs": "differ, but only by RPBE's"}, "reaction_energy_eV": {"rev-vdW-DF2": -1.25, "r²SCAN+rVV10": -1.41, "optB88-vdW": -1.25, "RPBE": -1.2, "range": "0.21 eV, 16% of their mean size (0.16 eV without RPBE)", "signs": "agree"}, "rates": {"about": "By transition-state theory, at kT/h over the highest in free energy of the top and the two sides, with no tunnelling, diffusion or count of equivalent paths. Where two fragments meet, a constant is per site, and is to be multiplied by both coverages. The adsorbate's atoms vibrate harmonically on a rigid slab, with imaginary modes and those under 50 cm⁻¹ raised to that, which understates the entropy of what is loosely bound.", "°C": [200, 300, 400], "forward": {"rev-vdW-DF2_zero_point_change_to_the_top_eV": -0.08, "rev-vdW-DF2_prefactor_over_the_top_at_300_°C_per_s": "3.3e+11", "log10_rate_constant_per_s": {"rev-vdW-DF2": [10.3, 10.5, 10.7], "r²SCAN+rVV10": [11.3, 11.3, 11.4], "optB88-vdW": [8.5, 9.0, 9.4], "RPBE": [9.1, 9.5, 9.8], "range": [2.8, 2.3, 2.0], "range_without_RPBE": [2.8, 2.3, 2.0]}}, "backward": {"rev-vdW-DF2_zero_point_change_to_the_top_eV": -0.07, "rev-vdW-DF2_prefactor_over_the_top_at_300_°C_per_s": "3.0e+12", "log10_rate_constant_per_s": {"rev-vdW-DF2": [-2.2, 0.4, 2.2], "r²SCAN+rVV10": [-3.0, -0.3, 1.7], "optB88-vdW": [-4.1, -1.1, 0.9], "RPBE": [-3.0, -0.2, 1.7], "range": [1.9, 1.5, 1.3], "range_without_RPBE": [1.9, 1.5, 1.3]}}, "from_the_gas": {"about": "Of an ideal gas that is trapped at every collision, and then either leaves or takes this step, on 15 sites a nm².", "collisions_per_site_and_s_at_10_Pa": [6400.0, 5800.0, 5400.0], "log10_chance_per_collision": {"rev-vdW-DF2": [-0.3, -0.8, -1.1], "r²SCAN+rVV10": [0.0, -0.1, -0.3], "optB88-vdW": [-1.5, -1.8, -2.0], "RPBE": [-8.3, -7.5, -6.8], "range": [8.3, 7.4, 6.5], "range_without_RPBE": [1.5, 1.7, 1.7]}}}, "in_rev-vdW-DF2": {"apart": {"SiH3I*": "I to 1 Si", "H*": "H to 1 Si", "SiH2I*": "Si to 1 Si"}, "along_the_path": {"before": {"eV_against_the_top_on_the_structures_mesh": -0.14, "parting_Si1–H3_Å": 1.68, "bonded": "Si to 2 Ni and 2 Si; H to 1 Ni (×2)"}, "top": {"eV_against_the_top_on_the_structures_mesh": 0.0, "parting_Si1–H3_Å": 2.35, "bonded": "Si to 2 Ni and 2 Si; H to 1 Ni; H to 1 Si"}, "after": {"eV_against_the_top_on_the_structures_mesh": -0.97, "parting_Si1–H3_Å": 3.42, "bonded": "Si to 2 Ni and 2 Si; H to 1 Ni; H to 1 Si"}}, "at_the_top": {"bonds_to_the_slab_Å": {"Si1–Ni(s)": [2.29, 2.33], "Si1–Si(s)": [2.89, 2.9], "H2–Ni(s)": [1.67], "H3–Si(s)": [1.6]}, "own_bonds_Å": {"Si1–H2": 1.62, "Si1–H4": 1.49, "Si1–I5": 2.52}, "bader_charge_e": -0.4, "bader_charges_e": {"Si1": 1.67, "H2": -0.54, "H3": -0.46, "H4": -0.61, "I5": -0.47}, "work_function_eV": {"clean": 4.92, "with_it": 4.86}, "d_band_centre_of_the_bonded_atoms_when_clean_eV": -1.96, "largest_move_of_a_slab_atom_Å": 0.32, "wavenumbers_cm-1": "596i 26 33 69 205 246 335 448 621 629 693 1188 1521 1541 2132", "structure_Å": "Si1 0.00 0.00 1.75; H2 0.53 1.52 1.58; H3 -1.24 -1.91 1.17; H4 1.02 -0.54 2.70; I5 -2.05 0.42 3.15; Ni(s) -0.34 -1.13 -0.22; Si(s) 1.87 -0.53 -0.39; Si(s) -1.94 0.71 -0.29; Ni(s) 0.40 1.39 -0.08; Si(s) -1.91 -2.84 0.06"}}, "notes": ["SiH3I* is taken as it lands from the gas, with no full bond from its Si to the slab. A form with one may be much lower, and may be the one in which it lands on another face.", "In RPBE the reactant lies above the free molecule at this structure, so that method's rates here mean little."], "run_times": ["a search for a fragment's poses with the learned potential PET-MAD (95 atoms): 175 s on 16 vCPUs (AMD EPYC).", "a search for a step's saddles with the learned potential PET-MAD (95 atoms): 2,768 s on 16 vCPUs (Intel Xeon).", "rev-vdW-DF2 search for a saddle and its ends in our DFT code, with the learned potential PET-MAD choosing the steps, 2 runs (95 atoms): 701 to 873 s each on 16 vCPUs (AMD EPYC).", "rev-vdW-DF2 relaxation of a slab in our DFT code (90 atoms): 40 s on 16 vCPUs (AMD EPYC).", "rev-vdW-DF2 single point on a slab in our DFT code, with a search for lower electronic states, 3 runs (90 to 95 atoms): 27 to 317 s each on 16 vCPUs (AMD EPYC, Intel Xeon).", "r²SCAN+rVV10 single point on a slab in our DFT code, with a search for lower electronic states, 2 runs (90 to 95 atoms): 126 to 143 s each on 16 vCPUs (AMD EPYC).", "optB88-vdW single point on a slab in our DFT code, with a search for lower electronic states, 2 runs (90 to 95 atoms): 44 to 90 s each on 16 vCPUs (AMD EPYC, Intel Xeon).", "RPBE single point on a slab in our DFT code, with a search for lower electronic states, 2 runs (90 to 95 atoms): 29 to 56 s each on 16 vCPUs (AMD EPYC, Intel Xeon).", "searches for saddles and their ends with a learned potential, and not DFT (95 atoms): 36 s on one shared H100.", "rev-vdW-DF2 force constants of an adsorbate by finite differences in our DFT code (95 atoms): 340 s on 16 vCPUs (AMD EPYC)."]}